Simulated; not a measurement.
{"formula": "RhPd2Pt6", "space_group": "C2/m", "property": "magnetic ground state among collinear orders", "method": {"name": "r²SCAN", "program": "dft", "known_error": "On metals with no moment on V to Ni or in an f shell in our tests, it told rightly whether a magnet has a net moment or is an antiferromagnet in 4 of 7, gave moments to 7 of 18 that have no magnetic order, and made weak magnets' moments several times too large. Its competing phases and elements may have used any of our builds. Put on one zero, their energies agreed within 0.13 meV per atom in nine of ten, but about one magnetic run in fifty ended in another state."}, "notes": ["The moments are spins alone, and a site's is that within a sphere whose radius is about 0.4 of its atom's shortest bond.", "A label such as Pt1 counts that element's sites, in the structure's order.", "The values with spin–orbit coupling rest on a further run, with no atom moved and the spins started along c. All the others leave it out.", "The magnetic orders were compared without spin–orbit coupling, which is strong on Rh, and can change which is lowest.", "r²SCAN can give a metal moments that are too large, or that the real one lacks, and can choose the wrong order."], "caution": "Some of these results are doubtful; see the notes after them.", "values": {"magnetic_order": "ferromagnetic", "kind_of_order_is_decided_in_this_method": true, "net_moment_μB_per_formula_unit": 4.43, "magnetisation_T": 0.38, "site_moments_μB": {"Rh": 1.26, "Pd": 0.44, "Pt1": 0.39, "Pt2": 0.41, "Pt3": 0.41}, "spin_polarisation_at_fermi_level_percent": -25, "with_spin_orbit": {"sizes_of_spin_moments_μB": {"Rh": 1.07, "Pd": 0.32, "Pt": 0.26}, "net_spin_moment_μB_per_formula_unit": 3.19}, "without_it_on_the_same_k_points": {"sizes_of_spin_moments_μB": {"Rh": 1.2, "Pd": 0.42, "Pt": 0.37}, "net_spin_moment_μB_per_formula_unit": 4.08}, "list_of_orders": [{"order": "parallel spins", "energy_meV_per_magnetic_atom": 0}, {"order": "spins opposed in none of the Rh–Rh pairs at 2.77 Å, all of the Pd–Pd pairs at 2.80 Å and all of the Pd–Rh pairs at 6.83 Å (0.2 μB on Pd)", "energy_meV_per_magnetic_atom": 16.8}, {"order": "spins opposed in none of the Rh–Rh pairs at 2.77 Å, none of the Pd–Pd pairs at 2.80 Å and all of the Pd–Rh pairs at 6.83 Å (0.3 μB on Pd)", "energy_meV_per_magnetic_atom": 22}]}, "structure": {"cell": {"a": 14.381, "b": 2.769, "c": 8.328, "beta": 124.9}, "sites": [["Rh", "2a", 0, 0, 0], ["Pd", "4i", 0.3346, 0, 1], ["Pt", "4i", 0.0012, 0, 0.6705], ["Pt", "4i", 0.3329, 0, 0.3323], ["Pt", "4i", 0.3358, 0, 0.6722]], "relaxed_in": "r²SCAN", "starting_structure": "a calculated one from the Alexandria database"}, "ground_state": {"method": "r²SCAN", "program": "dft", "energy_above_hull_meV_per_atom": 21}, "notes_on_the_results": {"notes": ["By their coarse meshes of k-points, the list's energies can be several meV off.", "The polarisation is averaged over about 0.1 eV, and is negative since it favours the minority spin.", "This is the lowest state found from 15 collinear starts. The list's distances and energies, per Rh, are from rougher runs with fewer k-points, on the structure relaxed from parallel spins. With the two compared states relaxed and with the full k-points, the best other state lies 42 meV per Rh higher. Most of the moment lies outside the spheres of the atoms that count as magnetic, so these energies aren't couplings between those atoms' spins. The list leaves out further states, from +36 up."]}}